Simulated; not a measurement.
{"formula": "RbSrCl3", "space_group": "Pnma", "property": "Seebeck coefficient against doping and temperature", "of": {"carriers": "electrons"}, "method": {"name": "Boltzmann equation at a constant relaxation time, on r²SCAN's bands with spin–orbit coupling and without rVV10", "program": "The DFT code and BoltzTraP2 26.3.1", "known_error": "In our only tests with gaps over 1 eV in r²SCAN, on three oxides and TiCoSb, whose gaps reach 2.2 eV, it fell short of all 14 measured coefficients, typically by a third. Our checks add no k-points between the lines that a note describes, so a value can occasionally be off by several times what they show, above all where many bands cross near an edge, as in a supercell."}, "notes": ["Each mass is that of one parabolic band with as many electrons and the same conductivity or Seebeck coefficient.", "The values without an axis are for grains of all orientations side by side.", "While one sign of carrier conducts, the coefficient depends on how the relaxation time changes with energy, and not on its length. The second set of values has scattering in proportion to the density of states, which in doped crystals missed measurements by more, nearly always falling short, and sometimes had the wrong sign.", "The highest power factor is sought among the dopings of 10¹⁷ to 10²¹ per cm³ that give the coefficient the carriers' own sign, and leave the Fermi level within 0.5 eV of the gap.", "Doping only moves the Fermi level in the static crystal's bands, which is crude at 10²¹ per cm³. Phonon drag and polarons are left out, and whether the crystal can be so doped or so heated isn't calculated.", "The remaining notes are on the crystal's structure and ground state.", "The gap of a halide in r²SCAN+rVV10 is typically 25 to 35% too narrow, by our tests."], "values": {"net_doping_per_cm3": [1e+18, 1e+19, 1e+20, 1e+21], "seebeck_coefficient_microvolt_per_K": {"300 K": [-384, -195, -59, null], "600 K": [-474, -279, -110, null], "900 K": [-527, -331, -150, null]}, "seebeck_coefficient_with_scattering_by_density_of_states_microvolt_per_K": {"300 K": [-339, -155, -37, null], "600 K": [-426, -233, -74, null], "900 K": [-477, -282, -107, null]}, "seebeck_coefficient_by_axis_microvolt_per_K": {"a": {"300 K": [-384, -195, -59, null], "600 K": [-474, -279, -110, null], "900 K": [-528, -331, -151, null]}, "b": {"300 K": [null, null, -59, null], "600 K": [-474, -279, -110, null], "900 K": [-527, -331, -150, null]}, "c": {"300 K": [-383, -194, -59, null], "600 K": [-473, -278, -110, null], "900 K": [-527, -330, -150, null]}}, "conductivity_over_relaxation_time_1e18_per_ohm_m_s": {"300 K": [0.065, 0.65, 6.1, null], "600 K": [0.063, 0.63, 6.0, null], "900 K": [0.061, 0.61, 5.9, null]}, "conductivity_over_relaxation_time_by_axis_1e18_per_ohm_m_s": {"a": {"300 K": [0.066, 0.65, 6.2, null], "600 K": [0.064, 0.64, 6.1, null], "900 K": [0.062, 0.62, 5.9, null]}, "b": {"300 K": [null, null, 6.0, null], "600 K": [0.062, 0.62, 5.9, null], "900 K": [0.06, 0.6, 5.8, null]}, "c": {"300 K": [0.065, 0.65, 6.2, null], "600 K": [0.063, 0.63, 6.0, null], "900 K": [0.061, 0.61, 5.9, null]}}, "fermi_level_above_the_conduction_band_bottom_eV": {"300 K": [-0.05, 0.02, 0.18, null], "600 K": [-0.15, -0.03, 0.16, null], "900 K": [-0.28, -0.1, 0.14, null]}, "conductivity_mass_in_electron_masses": {"300 K": [0.43, 0.44, 0.46, null], "600 K": [0.45, 0.45, 0.47, null], "900 K": [0.46, 0.46, 0.48, null]}, "seebeck_mass_in_electron_masses": {"300 K": [0.42, 0.43, 0.43, null], "600 K": [0.43, 0.43, 0.43, null], "900 K": [0.43, 0.43, 0.44, null]}, "highest_power_factor_over_relaxation_time_1e10_W_per_m_K2_s": {"300 K": 2.7, "600 K": 7.4, "900 K": 13}, "doping_at_that_power_factor_per_cm3": {"300 K": 2e+19, "600 K": 7e+19, "900 K": 1e+20}, "seebeck_coefficient_at_that_power_factor_microvolt_per_K": {"300 K": -132, "600 K": -134, "900 K": -137}, "gap_of_these_bands_eV": 6.13}, "structure": {"cell": {"a": 7.98, "b": 10.88, "c": 7.514}, "sites": [["Rb", "4c", 0.0733, 0.25, 0.4746], ["Sr", "4a", 0, 0, 0], ["Cl", "4c", 0.4646, 0.25, 0.6088], ["Cl", "8d", 0.1981, 0.5558, 0.6918]], "relaxed_in": "r²SCAN+rVV10", "starting_structure": "a calculated one from the Materials Cloud three-dimensional crystals database, as copied in the data set Massive Atomic Diversity"}, "ground_state": {"method": "r²SCAN+rVV10", "program": "dft", "energy_above_hull_meV_per_atom": 33, "magnetic_order": "none"}, "notes_on_the_results": {"notes": ["The bands have a gap of 6.13 eV, against a gap of 6.16 eV without spin–orbit coupling. Without spin–orbit coupling the ground state has a narrower gap, of 6.05 eV, but these bands' own was kept.", "Within 0.3 eV of their bottom, the conduction bands have minima at Γ (one valley).", "The sums count the calculated bands' states within 1.2 eV of the band edges, with BoltzTraP2's limit on the Fermi function's argument (fd._FD_XMAX) set to 60. For the second set, our script finds the mean squared velocity at each energy in bins of 0.005 meV, on up to eight randomly shifted k-meshes.", "BoltzTraP2 interpolated the bands from 205 k-points that symmetry leaves distinct, and misses further points near the edges by about 1 meV. The crystal's lattice planes lie up to 10.9 Å apart, so each k-point near a band edge was put on a line of 12 across the zone, at right angles to those planes. As a check, the sums were repeated with lines of half as many, and with a Fourier series that is smoother from one line to the next, each time with other random shifts. That changes the given tables of Seebeck coefficients and conductivities by 5% or less, with a coefficient's size taken as at least 86 μV/K and at most 500. Any that it changes by over 5%, or doesn't give, is null, as is an axis's coefficient wherever its conductivity is. So is any mass or power factor that rests on one, or itself changes by over 10%, or whose best doping isn't settled.", "A Seebeck coefficient is also null where the Fermi level would lie over 0.5 eV beyond the gap, which wasn't calculated."]}, "run_times": {"this_property": ["r²SCAN single point (20 atoms, 3×3×3 k-mesh): 15 s on 4 vCPUs (AMD EPYC).", "r²SCAN single point (20 atoms, 72 k-points): 7 s on 16 vCPUs (AMD EPYC).", "r²SCAN single point with band energies (20 atoms, 3×3×3 k-mesh, bands at 54 k-points): 14 s on 16 vCPUs (AMD EPYC).", "r²SCAN single point with band energies (20 atoms, 3×3×3 k-mesh, bands at 9 k-points): 17 s on 4 vCPUs (AMD EPYC).", "r²SCAN+SOC single point with band energies, 3 runs (20 atoms, 3×3×3 k-mesh): from 38 s (bands at 20 k-points) to 93 s (bands at 25 k-points) on 16 vCPUs (Intel Xeon), summing to 3.6 min.", "r²SCAN+SOC single point with band energies (20 atoms, 3×3×3 k-mesh, bands at 141 k-points): 5.0 min on 16 vCPUs (Intel Xeon).", "BoltzTraP2, band interpolation and Boltzmann transport, 3 runs (20 atoms, 40 bands): from 30 s (205 irreducible k-points) to 33 s (143 irreducible k-points) on 4 vCPUs (AMD EPYC), summing to 94 s.", "BoltzTraP2, band interpolation and search for valleys (20 atoms, 40 bands, 70 irreducible k-points): 3 s on 4 vCPUs (AMD EPYC).", "Together these used 2.5 vCPU-hours."]}}